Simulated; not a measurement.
{"formula": "Ca2YTcO6", "space_group": "P2_1/c", "property": "refractive index and optical absorption", "method": {"name": "r²SCAN by independent particles, moved to HSE06's gap, without excitons, local fields, phonons or spin–orbit coupling", "program": "dft", "known_error": "Our tests don't cover a spectrum that fails its checks."}, "notes": ["Coordinates of k are in the reciprocal axes of the conventional cell.", "The remaining notes are on the crystal's structure and ground state.", "r²SCAN can choose the wrong magnetic order, or give one to a crystal that really has none."], "caution": "Some of these results are doubtful; see the notes after them.", "structure": {"cell": {"a": 5.562, "b": 5.778, "c": 9.705, "beta": 124.91}, "sites": [["Ca", "4e", 0.2669, 0.0561, 0.7474], ["Y", "2a", 0, 0, 0], ["Tc", "2d", 0.5, 0, 0.5], ["O", "4e", 0.1595, 0.0417, 0.2692], ["O", "4e", 0.2717, 0.6898, 0.0584], ["O", "4e", 0.3849, 0.2207, 0.0627]], "relaxed_in": "r²SCAN", "starting_structure": "a calculated one from the Alexandria database"}, "values": {"refractive_index_at_589_nm": null, "onset_of_direct_absorption_at_1_per_μm_eV": null}, "ground_state": {"method": "r²SCAN", "program": "dft", "energy_above_hull_meV_per_atom": 25, "magnetic_order": "ferromagnetic"}, "notes_on_the_results": {"notes": ["The unshifted direct gap is under 0.15 eV. The dipoles grow as one over that gap, and a shift doesn't shrink them, so the absorption near the edge can be far too high. So none of the figures in these notes is given as a value.", "Optical spectrum by independent particles, in the DFT code with r²SCAN, without excitons, local fields, phonons or spin–orbit coupling. Every transition is moved up by 1.34 eV, which makes the least direct gap 1.49 eV, as in HSE06. The band gap in HSE06 is 1.38 eV, and without phonons nothing is absorbed between the two.", "The transition across r²SCAN's least direct gap, at a point near k = (0.5, 0.44, 0), is weak: its Kane energy 2|p|²/m is 0.04 eV, as a mean over polarisations. Both ends of the gap are degenerate there, and the Kane energy is for one state at one end, summed over those at the other. If their numbers differ, that one state is at the end with fewer. No transition at that point up to 3.0 eV higher has a mean Kane energy of 1 eV. But absorption is strong just above that gap, from transitions at other k-points, so this one doesn't describe the edge, which is given no Kane energy.", "Averaged over polarisations, absorption reaches 1 per μm (10⁴ cm⁻¹) at 1.49 eV, which is 0.11 eV above the band gap of 1.38 eV, and 10 per μm at 1.53 eV. At 589 nm (2.10 eV) it is 39 per μm.", "The polarisations' onsets lie close together: their spread, from where one reaches 1 per μm to where all do, is 0.01 eV.", "Up to 8 eV, the mean ε₂, smoothed by 0.1 eV, has peaks of 19 at 1.8 eV and 4.0 at 5.4 eV.", "With the ions held, the mean permittivity is 7.20 in the static limit, for a long-wave index of 2.68 and a birefringence of 0.428. At 589 nm the mean refractive index is 0.36 (0.35 at 13° from c, 0.35 along b and 0.74 at 21° from a), with a birefringence of 0.389. That photon's energy lies above the direct gap, so the index there is the real part of a complex one, and can change fast with the wavelength. The mean index doesn't rise from 656 nm to 486, where it is 1.83 and 1.51, so it has no Abbe number.", "Sunlight (AM1.5G) offers 33.6 mA/cm² above the band gap of 1.38 eV, of which a film 500 nm thick on a mirror, with no reflection at its front, absorbs 21.5 by direct transitions. With only the radiative loss of a perfect absorber with that gap, the film's efficiency would be 21.2%.", "The shift exceeds the gap that it corrects, so the strength of the absorption near the edge is uncertain. In a magnet one shift for all transitions is crude, and those within an ion's own shell, which colour many such crystals, are missing.", "HSE06 can hold up moments and open a false gap in a compound of a 4d or 5d metal that is really a metal, as many ruthenates and molybdates are.", "The remaining notes are on the crystal's structure and ground state.", "Without a U, the gap in r²SCAN of a compound with moments on an open d shell can be several times too narrow."]}, "run_times": {"this_property": ["HSE06 single point with band energies (20 atoms, 36 k-points, bands at 12 k-points, spin-polarised): 91 s on 16 vCPUs (Intel Xeon).", "r²SCAN single point with independent-particle optics (20 atoms, 192 k-points, 181 bands, k·p interpolation between the k-points, spin-polarised): 2.2 min on 16 vCPUs (Intel Xeon).", "r²SCAN single point with independent-particle optics (20 atoms, 192 k-points, 1 k-point for the optics, 64 empty bands, spin-polarised): 86 s on 16 vCPUs (Intel Xeon).", "Together these used 82 vCPU-minutes."]}}